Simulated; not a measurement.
{"formula": "HfIrGa", "space_group": "P-62m", "property": "plasma frequency and Fermi velocity", "method": {"name": "r²SCAN", "program": "The DFT code and BoltzTraP2 26.3.1", "known_error": "In our tests on 28 metals, its plasma frequencies missed the measured ones by 13% in the median and were mostly too high, most of all in the magnets Fe and FeSn, at 1.7 and 2.6 times the measured."}, "notes": ["BoltzTraP2 interpolated the bands from 777 irreducible k-points. The sums over the Fermi surface are at 300 K, without spin–orbit coupling. The plasma frequency is Drude's, unscreened. All electrons are taken to have one mean free path λ, which isn't calculated. Correlations that make electrons heavier are left out.", "These are the figures of the magnetic order that is given, and can change much with that order."], "caution": "The crystal's structure or ground state is in some doubt; see the notes after the results.", "structure": {"cell": {"a": 7.363, "c": 3.191}, "sites": [["Hf", "3f", 0.3854, 0, 0], ["Ir", "1a", 0, 0, 0], ["Ir", "2d", "1/3", "2/3", 0.5], ["Ga", "3g", 0.7209, 0, 0.5]], "relaxed_in": "r²SCAN", "starting_structure": "a calculated one, made by putting other elements into a structure from the Materials Project or the Crystallography Open Database and relaxing it with the learned potential PET-OMat"}, "values": {"plasma_frequency_eV": 1.8, "rms_fermi_velocity_1e5_m_per_s": 2.58, "resistivity_times_mean_free_path_1e-16_ohm_m2": 43.4, "lowest_plasma_frequency_eV": 1.48, "highest_plasma_frequency_eV": 1.94, "resistivity_times_mean_free_path_along_best_axis_1e-16_ohm_m2": 41.8, "resistivity_times_mean_free_path_along_worst_axis_1e-16_ohm_m2": 46.8, "spin_polarisation_of_current_percent": 12}, "ground_state": {"method": "r²SCAN", "program": "dft", "energy_above_hull_meV_per_atom": 0, "magnetic_order": "ferromagnetic", "kind_of_order_is_decided_in_this_method": false}, "notes_on_the_results": {"notes": ["The plasma frequency is 1.94 eV in the ab plane and 1.48 along c, with a root mean square of 1.80.", "The resistivity times λ is 41.8 × 10⁻¹⁶ Ω m² in the ab plane and 46.8 along c, with a harmonic mean of 43.4.", "The mean plasma frequency is 1.35 eV for the majority spin and 1.19 eV for the minority spin, which add in squares. In these sums the two spins have 0.23 and 0.08 states per eV and atom, with root-mean-square velocities of 2.26 and 3.34 × 10⁵ m/s. With one relaxation time, the current's spin polarisation is 12%, in favour of the majority spin.", "The remaining notes are on the crystal's structure and ground state.", "The magnetic order is undecided, since the lowest states are too close to rank with confidence. DFT often gives a metal weak moments that the real one lacks, so this one's may not be real.", "Spin–orbit coupling takes the ground state's density of states at the Fermi level from 0.31 to 0.24 per eV per atom.", "Spin–orbit coupling takes the ground state's largest spin moment from 0.20 to 0.12 μB."]}, "run_times": {"this_property": ["r²SCAN single point with band energies, 7 runs (9 atoms, 768 k-points, spin-polarised): from 25 s (bands at 64 k-points) to 81 s (bands at 777 k-points) on 16 vCPUs (AMD EPYC), summing to 5.5 min.", "BoltzTraP2, band interpolation and Boltzmann transport, 4 runs (9 atoms): from 7 s (10 bands, 64 irreducible k-points) to 15 s (12 bands, 777 irreducible k-points) on 4 vCPUs (AMD EPYC), summing to 44 s.", "Together these used 92 vCPU-minutes."]}}